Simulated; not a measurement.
{"formula": "LaMg3Ag2", "space_group": "C2/m", "property": "electric field gradients and quadrupole couplings", "method": {"name": "r²SCAN", "program": "dft", "known_error": "In our tests on 74 crystals, 83 quadrupole couplings of various elements lay typically 10% from the measured ones, and within 25% four times in five, though small ones can be far off."}, "notes": ["The gradients are for atoms at rest. Vzz is the tensor's principal value of largest size. A coupling is the size of eQVzz/h, for the isotope's tabulated quadrupole moment Q (Stone, IAEA, INDC(NDS)-0833, 2021). A site's number counts its element's sites in the structure's order."], "caution": "Some of these results are doubtful; see the notes after them.", "values": {"sites": {"La": {"Vzz_1e21_V_per_m2": 3.3, "asymmetry": 0.03, "Vzz_axis": "along c", "isotope": "139La", "quadrupole_coupling_size_MHz": 16.4, "highest_NQR_line_MHz": 3.52}, "Mg1": {"Vzz_1e21_V_per_m2": 0.74, "asymmetry": 0.36, "isotope": "25Mg", "quadrupole_coupling_size_MHz": 3.55, "highest_NQR_line_MHz": 1.04}, "Mg2": {"Vzz_1e21_V_per_m2": -0.57, "asymmetry": 0.11, "isotope": "25Mg", "quadrupole_coupling_size_MHz": 2.74, "highest_NQR_line_MHz": 0.82}, "Mg3": {"Vzz_1e21_V_per_m2": 1.27, "asymmetry": 0.28, "isotope": "25Mg", "quadrupole_coupling_size_MHz": 6.11, "highest_NQR_line_MHz": 1.8}, "Ag1": {"Vzz_1e21_V_per_m2": 3.75, "asymmetry": 0.51}, "Ag2": {"Vzz_1e21_V_per_m2": 4.74, "asymmetry": 0.69}}}, "structure": {"cell": {"a": 16.324, "b": 4.631, "c": 8.531, "beta": 117.61}, "sites": [["La", "4i", 0.1441, 0, 0.0601], ["Mg", "4i", 0.0464, 0, 0.3768], ["Mg", "4i", 0.3108, 0, 0.5396], ["Mg", "4i", 0.3991, 0, 0.3034], ["Ag", "4i", 0.201, 0, 0.7113], ["Ag", "4i", 0.4785, 0, 0.8276]], "relaxed_in": "r²SCAN", "starting_structure": "a calculated one from the Alexandria database"}, "ground_state": {"method": "r²SCAN", "program": "dft", "energy_above_hull_meV_per_atom": 58, "magnetic_order": "none"}, "notes_on_the_results": {"notes": ["At La, a coarser mesh of k-points changes the gradient by 6%.", "At Mg1, Mg2, Mg3, Ag1 and Ag2, a coarser mesh of k-points may change the gradient by up to a quarter, or by 0.04 × 10²¹ V/m² where it is small.", "The remaining notes are on the crystal's structure and ground state.", "The crystal lies 58 meV per atom above another structure of this formula, one from Alexandria in space group P6/mmm."]}, "run_times": {"this_property": ["r²SCAN single point with electric field gradients, 2 runs (12 atoms): 15 s (324 k-points) and 36 s (768 k-points) on 16 vCPUs (Intel Xeon)."]}}